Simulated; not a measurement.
{"formula": "SrNpO2(SeO3)2", "space_group": "P-1", "property": "Bader charges", "method": {"name": "r²SCAN+U (U = 1 eV on Np), with Bader's analysis of the density", "program": "our DFT code", "known_error": "In our tests on over 100 crystals, our DFT code's and VASP's mean charges of an element differed by 0.01 e in the median, and by about 0.3 e at most, in perchlorates, where our DFT code's match a calculation with all the electrons."}, "notes": ["Sites are numbered by element in the order of the structure's list, and are given only where an element's atoms differ by 0.05 e or more.", "A Bader charge is not an oxidation state: in a salt it's usually smaller, and in an alloy it also counts how the atoms share the space.", "Our own script averages the atoms' charges, and gives any maximum of the density on a bond between two like atoms of a non-metal or metalloid to those atoms.", "The values leave out spin–orbit coupling.", "The remaining notes are on the crystal's structure and ground state.", "The ground state's moments on neptunium are the spins alone, without the orbital moments that spin–orbit coupling brings. The real moments on neptunium, and their order, may be quite different, or they may vanish.", "With spin–orbit coupling a gap in r²SCAN+U is usually too narrow, so it needn't be nearer the real one than the gap without.", "r²SCAN+U can choose the wrong magnetic order, or give one to a crystal that really has none."], "caution": "The crystal's structure or ground state is in some doubt; see the notes after the results.", "structure": {"cell": {"a": 5.718, "b": 6.802, "c": 11.281, "alpha": 104.37, "beta": 93.95, "gamma": 109.71}, "sites": [["Sr", "2i", 0.165, 0.252, 0.4389], ["Np", "2i", 0.3314, 0.7325, 0.836], ["Se", "2i", 0.1982, 0.1885, 0.8768], ["Se", "2i", 0.2295, 0.6957, 0.3418], ["O", "2i", 0.0576, 0.5167, 0.6563], ["O", "2i", 0.0672, 0.6574, 0.9089], ["O", "2i", 0.1789, 0.8975, 0.4424], ["O", "2i", 0.1807, 0.9792, 0.7523], ["O", "2i", 0.3838, 0.4128, 0.8408], ["O", "2i", 0.4056, 0.1948, 0.2415], ["O", "2i", 0.4216, 0.6263, 0.4273], ["O", "2i", 0.4056, 0.135, 0.9702]], "relaxed_in": "r²SCAN+U (U = 1 eV on Np)", "starting_structure": "a guess, made by putting other elements into another crystal's structure, and relaxing or resizing it with learned potentials"}, "values": {"mean_charges_e": {"Sr": 1.69, "Np": 2.93, "Se": 2.09, "O": -1.1}, "charges_of_unlike_sites_e": {"O1": -1.17, "O2": -0.85, "O3": -1.21, "O4": -1.17, "O5": -1.11, "O6": -0.93, "O7": -1.2, "O8": -1.16}, "mean_basin_volumes_Å3": {"Sr": 16.7, "Np": 14.6, "Se": 17.0, "O": 16.4}}, "ground_state": {"method": "r²SCAN+U", "program": "our DFT code", "energy_above_hull_meV_per_atom": 16, "magnetic_order": "antiferromagnetic", "kind_of_order_is_decided_in_this_method": false}, "notes_on_the_results": {"notes": ["The remaining notes are on the crystal's structure and ground state.", "The magnetic order is undecided, since the lowest states are too close to rank with confidence.", "The gap depends on the order: in r²SCAN+U and on the same k-points, another state, with a net moment of 1.0 μB per formula unit, has a gap that is 0.09 eV narrower."]}, "run_times": {"this_property": ["Our DFT code, r²SCAN+U single point with Bader charges (24 atoms, 120 k-points, spin-polarised): 4.4 min on 16 vCPUs (Intel Xeon)."]}}